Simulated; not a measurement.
{"formula": "SrRhBi", "space_group": "P2_1/c", "property": "relaxed structure and formation energy", "method": {"name": "r²SCAN+rVV10", "program": "dft"}, "notes": ["A learned potential took the relaxation's first steps, and DFT finished it. No distortion of lower symmetry was looked for, except any that an order of spins or orbitals brings, so the crystal may be unstable against one.", "The values with spin–orbit coupling rest on a further run, with no atom moved. All the others leave it out. In our tests on four compounds of Pb, formation energies lay 0.12 eV per atom below measured enthalpies on average without the coupling, and 0.03 below with it.", "The hull is built from a list of measured and predicted phases of these elements, in the same method. Most of those were relaxed by a learned potential and then loosely by DFT, which in a few left the potential's cell as it was.", "In our tests the cohesive energies of 22 transition metals missed by 0.4 eV per atom on average, and a compound carries its elements' errors in proportion.", "Without spin–orbit coupling, which lowers free atoms of Tl, Pb, Bi and Po, the cohesive energy is too high.", "The states at the Fermi level are averaged over about 0.1 eV.", "The formation energy is relative to fcc Sr (ferromagnetic in r²SCAN+rVV10, unlike the real metal; the moments lower that metal by about 8 meV per Sr atom), fcc Rh and rhombohedral Bi.", "Our list of phases has no other structure of this formula, so none was compared."], "values": {"formation_energy_eV_per_atom": -0.625, "energy_above_hull_meV_per_atom": 62, "cohesive_energy_eV_per_atom": 4.06, "band_gap_eV": 0.0, "states_at_fermi_level_per_eV_per_atom": 0.25, "unenhanced_sommerfeld_coefficient_mJ_per_K2_per_mol_of_atoms": 0.59, "density_g_per_cm3": 8.15, "volume_Å3_per_atom": 27.14, "magnetic_order": "none", "formation_energy_with_spin_orbit_eV_per_atom": -0.592, "band_gap_with_spin_orbit_eV": 0.0, "states_at_fermi_level_with_spin_orbit_per_eV_per_atom": 0.27, "dimensions_of_bonding": 3, "is_polar": false, "nearest_neighbours_Å": {"Rh–Bi": 2.61, "Sr–Rh": 3.04}, "neighbours": {"Sr": "4 Rh at 3.04 to 3.53 Å, 7 Bi at 3.54 to 3.90 Å and 1 Sr at 3.85 Å", "Rh": "3 Bi (1 at 2.61, 1 at 2.64 and 1 at 2.67 Å), 1 Rh at 2.83 Å and 4 Sr at 3.04 to 3.53 Å", "Bi": "3 Rh (1 at 2.61, 1 at 2.64 and 1 at 2.67 Å), 1 Bi at 3.45 Å and 5 Sr at 3.54 to 3.64 Å [2 more Sr at 3.81 to 3.90 Å]"}, "lowest_mixture_of_other_formulas": [{"formula": "Sr4Bi3", "space_group": "Pbam", "share_of_atoms": 0.583, "formation_energy_eV_per_atom": -1.121, "structure_is_by_analogy": true}, {"formula": "Rh", "share_of_atoms": 0.25}, {"formula": "RhBi", "space_group": "P6_3/mmc", "share_of_atoms": 0.167, "formation_energy_eV_per_atom": -0.202, "structure_is_from": "the Materials Project"}], "energy_above_that_mixture_meV_per_atom": 62}, "structure": {"cell": {"a": 6.777, "b": 6.818, "c": 8.454, "beta": 123.52}, "sites": [["Sr", "4e", 0.2126, 0.139, 0.4209], ["Rh", "4e", 0.3712, 0.5934, 0.321], ["Bi", "4e", 0.2522, 0.6318, 0.5682]], "relaxed_in": "r²SCAN+rVV10", "before_relaxation": {"source": "a calculated one from the Alexandria database", "space_group": "P2_1/c", "cell": {"a": 6.846, "b": 6.939, "c": 8.515, "beta": 123.15}, "sites": [["Sr", "4e", 0.2132, 0.1415, 0.4219], ["Rh", "4e", 0.3714, 0.5918, 0.3184], ["Bi", "4e", 0.2521, 0.6323, 0.5672]]}}, "notes_on_the_results": {"notes": ["The Sr₄Bi₃ in the mixture lies 22 meV per atom below a measured form, which is in space group I-43d (COD 4344124).", "The relaxed crystal is itself among the listed phases, one from Alexandria.", "No lower state came from starting with parallel spins.", "It has no gap, as the valence and conduction bands overlap, by at least 0.49 eV.", "With spin–orbit coupling it has no gap, as the valence and conduction bands overlap by at least 0.43 eV. Without it there is none, as they overlap by at least 0.49 eV. The two overlaps come from different k-points, so a change in them needn't all be the coupling's."], "on_the_method": {"known_error": "On compounds with a large volume per atom in our tests, it missed measured formation enthalpies by 0.06 eV per atom and volumes by 1.7% on average. Its competing phases and elements may have used any of our builds. Put on one zero, their energies agreed within 0.13 meV per atom in nine of ten, but about one magnetic run in fifty ended in another state."}}, "run_times": {"relaxation_and_ground_state": ["The learned potential PET-MAD, first guess at the structure, which DFT may not use (12 atoms): 13 s on 4 vCPUs (AMD EPYC).", "r²SCAN+rVV10 single point (12 atoms, 30 k-points, spin-polarised): 17 s on 4 vCPUs (AMD EPYC).", "r²SCAN+rVV10 single point, 4 runs (12 atoms): from 6 s (96 k-points, light settings) to 14 s (96 k-points, spin-polarised, light settings) on 16 vCPUs (AMD EPYC), summing to 46 s.", "r²SCAN+rVV10 relaxation (12 atoms, 120 k-points, 6 steps): 23 s on 16 vCPUs (AMD EPYC).", "r²SCAN+rVV10 single point with band energies, 3 runs (12 atoms, 150 k-points): from 13 s (bands at 37 k-points) to 22 s (bands at 213 k-points) on 16 vCPUs (AMD EPYC), summing to 49 s.", "r²SCAN+rVV10 single point with density of states (12 atoms, 60 k-points, 480-point k-mesh for the density of states): 21 s on 16 vCPUs (AMD EPYC).", "r²SCAN+rVV10+SOC single point with density of states (12 atoms, 60 k-points, 480-point k-mesh for the density of states): 60 s on 16 vCPUs (AMD EPYC).", "r²SCAN+rVV10+SOC single point with band energies (12 atoms, 60 k-points, bands at 15 k-points): 21 s on 16 vCPUs (AMD EPYC).", "Together these used 61 vCPU-minutes."]}}